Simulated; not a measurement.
{"formula": "Li3ClF2", "space_group": "Immm", "property": "electric field gradients and quadrupole couplings", "method": {"name": "r²SCAN", "program": "dft", "known_error": "In our tests on 74 crystals, 83 quadrupole couplings of various elements lay typically 10% from the measured ones, and within 25% four times in five, though small ones can be far off."}, "notes": ["The gradients are for atoms at rest. Vzz is the tensor's principal value of largest size. A coupling is the size of eQVzz/h, for the isotope's tabulated quadrupole moment Q (Stone, IAEA, INDC(NDS)-0833, 2021). A site's number counts its element's sites in the structure's order.", "The remaining notes are on the crystal's structure and ground state.", "The gap of a halide in r²SCAN is typically 25 to 35% too narrow, by our tests."], "structure": {"cell": {"a": 3.374, "b": 3.843, "c": 10.316}, "sites": [["Li", "2a", 0, 0, 0], ["Li", "4j", 0.5, 0, 0.2868], ["Cl", "2c", 0.5, 0.5, 0], ["F", "4i", 0, 0, 0.1901]], "relaxed_in": "r²SCAN", "starting_structure": "a calculated one from the Alexandria database"}, "values": {"sites": {"Li1": {"Vzz_1e21_V_per_m2": -0.192, "asymmetry": 0.02, "isotope": "7Li", "quadrupole_coupling_size_MHz": 0.186, "highest_NQR_line_MHz": 0.093}, "Li2": {"Vzz_1e21_V_per_m2": 0.134, "asymmetry": 0.46, "isotope": "7Li", "quadrupole_coupling_size_MHz": 0.129, "highest_NQR_line_MHz": 0.067}, "Cl": {"Vzz_1e21_V_per_m2": -1.66, "asymmetry": 0.6, "Vzz_axis": "along c", "isotope": "35Cl", "quadrupole_coupling_size_MHz": 3.27, "highest_NQR_line_MHz": 1.73}, "F": {"Vzz_1e21_V_per_m2": 0.52, "asymmetry": 0.1}}}, "ground_state": {"method": "r²SCAN", "program": "dft", "energy_above_hull_meV_per_atom": 29, "magnetic_order": "none"}, "notes_on_the_results": {"notes": ["By Löwdin's projections, Cl's p orbital along the axis of Vzz holds 1.92 electrons, and the two across it 1.91 each on average. These counts move charge from anions to cations, so they compare only between sites with like neighbours, and to about 0.03 electron. In our tests an imbalance of under 0.2 electron followed the gradient poorly."]}, "run_times": {"this_property": ["r²SCAN single point with electric field gradients (6 atoms, 576 k-points): 7 s on 4 vCPUs (Intel Xeon).", "r²SCAN single point (6 atoms, 576 k-points): 8 s on 4 vCPUs (Intel Xeon).", "Together these used 60 vCPU-seconds."]}}